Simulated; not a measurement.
{"formula": "Mg4Pd4Pt5", "space_group": "I4/m", "property": "Bader charges", "method": {"name": "r²SCAN, with Bader's analysis of the density", "program": "our DFT code", "known_error": "In our tests on over 100 crystals, our DFT code's and VASP's mean charges of an element differed by 0.01 e in the median, and by about 0.3 e at most, in perchlorates, where our DFT code's match a calculation with all the electrons."}, "notes": ["Sites are numbered by element in the order of the structure's list, and are given only where an element's atoms differ by 0.05 e or more.", "A Bader charge is not an oxidation state: in a salt it's usually smaller, and in an alloy it also counts how the atoms share the space.", "Our own script averages the atoms' charges, and gives any maximum of the density on a bond between two like atoms of a non-metal or metalloid to those atoms.", "Electrons between the atoms, as in an electride, count as an atom's unless the density has a maximum there.", "The values leave out spin–orbit coupling."], "values": {"mean_charges_e": {"Mg": 1.62, "Pd": -0.48, "Pt": -0.91}, "charges_of_unlike_sites_e": {"Pt1": -0.64, "Pt2": -0.98}, "mean_basin_volumes_Å3": {"Mg": 5.2, "Pd": 18.2, "Pt": 21.1}}, "structure": {"cell": {"a": 10.055, "c": 3.941}, "sites": [["Mg", "8h", 0.1407, 0.2284, 0], ["Pd", "8h", 0.0836, 0.6127, 0], ["Pt", "2a", 0, 0, 0], ["Pt", "8h", 0.3058, 0.452, 0]], "relaxed_in": "r²SCAN", "starting_structure": "a calculated one from the Alexandria database"}, "ground_state": {"method": "r²SCAN", "program": "our DFT code", "energy_above_hull_meV_per_atom": 25, "magnetic_order": "none"}, "run_times": {"this_property": ["Our DFT code, r²SCAN single point with Bader charges (13 atoms, 648 k-points): 17 s on 16 vCPUs (AMD EPYC)."]}}